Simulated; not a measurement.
{"formula": "Ta4AlC3", "space_group": "P6_3/mmc", "property": "a calculation that gave no result", "of": "the optical frequencies, with the atoms that move in each", "method": {"name": "lattice dynamics at Γ, starting from the crystal as relaxed in rVV10", "program": "VASP 6.6.1", "in_general": "The harmonic frequencies at the zone centre of the primitive cell are calculated in the ground state's own method and magnetic order, for a metal or an insulator. They leave out the longitudinal shift, anharmonicity and the rest of the zone, so they can't show that a crystal is stable. Against 15 or more crystals' measurements, r²SCAN's and HSE06's highest frequency was typically 2 or 3% off, more if soft. Our DFT code gives the force constants, or VASP the forces on displaced atoms, from which our own scripts take them. The scripts impose the crystal's symmetry and the acoustic sum rule, and find the modes.", "caveats": ["Two forms have this group. This is β, with some Ta in trigonal prisms of C, and α is calculated apart."]}, "notes": ["Its times may leave out other runs that it had begun."], "structure": {"cell": {"a": 3.118, "c": 24.842}, "sites": [["Ta", "4f", "1/3", "2/3", 0.0549], ["Ta", "4f", "1/3", "2/3", 0.6599], ["Al", "2c", "1/3", "2/3", 0.25], ["C", "2a", 0, 0, 0], ["C", "4e", 0, 0, 0.1106]], "relaxed_in": "rVV10", "starting_structure": "a calculated one from the Materials Project"}, "notes_on_the_results": {"notes": ["VASP's energy converged, but its forces still moved by over 0.0005 eV/Å between restarts, which our script counted as an unconverged SCF. That test of ours is probably too strict here."]}, "run_times": {"this_calculation": ["VASP, rVV10 forces in one displaced cell for Γ phonons, 5 runs (16 atoms, 512 k-points): 6.2 to 15 min each on 16 vCPUs, summing to 62 min.", "VASP, rVV10 forces in one displaced cell for Γ phonons, with its SCF unconverged (16 atoms, 512 k-points): 16 min on 16 vCPUs (AMD EPYC).", "Together these used 21 vCPU-hours."]}}